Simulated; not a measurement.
{"formula": "Nb3V3Pt2", "space_group": "R32", "property": "magnetic ground state among collinear orders", "method": {"name": "r²SCAN", "program": "dft", "known_error": "On metals of V to Ni other than oxides and halides in our tests, it told rightly whether a magnet has a net moment or is an antiferromagnet in 82 of 96, made strong magnets' net moments 14% too large on average, and gave moments to 13 of 22 that have no magnetic order. Its competing phases and elements may have used any of our builds. Put on one zero, their energies agreed within 0.13 meV per atom in nine of ten, but about one magnetic run in fifty ended in another state."}, "notes": ["The moments are spins alone, and a site's is that within a sphere whose radius is about 0.4 of its atom's shortest bond.", "The values with spin–orbit coupling rest on a further run, with no atom moved and the spins started along c. All the others leave it out.", "The polarisation is averaged over about 0.1 eV.", "Moments that are too large can reverse the polarisation's sign, as they do in iron.", "In our tests r²SCAN made most magnetic metals' net moments too large, a few by over half. A weak moment can be several times too large, and even a large one may not be real."], "caution": "Some of these results are doubtful; see the notes after them.", "values": {"magnetic_order": "ferrimagnetic", "kind_of_order_is_decided_in_this_method": true, "net_moment_μB_per_formula_unit": 0.76, "magnetisation_T": 0.071, "site_moments_μB": {"Nb": [0.11, -0.11], "V": [0.81, -0.87]}, "spin_polarisation_at_fermi_level_percent": 28, "with_spin_orbit": {"sizes_of_spin_moments_μB": {"V": {"from": 0.77, "to": 0.88}}, "net_spin_moment_μB_per_formula_unit": 0.67}, "without_it_on_the_same_k_points": {"sizes_of_spin_moments_μB": {"V": {"from": 0.79, "to": 0.9}}, "net_spin_moment_μB_per_formula_unit": 0.69}, "list_of_orders": [{"order": "the ground state's order (spins opposed in 2/3 of the V–V pairs at 2.96 Å, 2/3 at 3.11 Å and 2/3 at 4.66 Å)", "energy_meV_per_magnetic_atom": -9.4}, {"order": "parallel spins", "energy_meV_per_magnetic_atom": 0}, {"order": "spins opposed in none of the V–V pairs at 2.96 Å, all at 3.11 Å and all at 4.66 Å", "energy_meV_per_magnetic_atom": 4.3}, {"order": "spins opposed in 2/3 of the V–V pairs at 2.96 Å, 1/3 at 3.11 Å and 1/3 at 4.66 Å", "energy_meV_per_magnetic_atom": 5.0}]}, "structure": {"cell": {"a": 7.058, "c": 8.715}, "sites": [["Nb", "9d", 0.2569, 0, 0], ["V", "9e", 0.7583, 0, 0.5], ["Pt", "6c", 0, 0, 0.2488]], "relaxed_in": "r²SCAN", "starting_structure": "a calculated one from the Open Quantum Materials Database"}, "ground_state": {"method": "r²SCAN", "program": "dft", "energy_above_hull_meV_per_atom": 29}, "notes_on_the_results": {"notes": ["By their coarse meshes of k-points, the list's energies can be several meV off.", "Spins are opposed in 2/3 of the V–V pairs at 2.96 Å and in 2/3 at 3.11 Å.", "This is the lowest state found from ten collinear starts. The list's distances and energies, per V, are from rougher runs with fewer k-points, on the structure relaxed from parallel spins. With the two compared states relaxed and with the full k-points, this state lies 13.4 meV per V below parallel spins. The list leaves out further states, from +5.5 up.", "By our own fit to the orders' energies, the couplings compete. So a non-collinear order, which this search leaves out, may be lower."]}}